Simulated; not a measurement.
{"formula": "YAg2SbSe4", "space_group": "P2/m", "property": "orbital make-up of the electronic states", "method": {"name": "r²SCAN, with Löwdin's projections of the states", "program": "our DFT code", "known_error": "In our tests on 61 crystals, our DFT code and VASP agreed within 0.05 eV on a centre and 1 point on a share nine times in ten, but another choice of orbitals often changes a share by 10 to 60% of itself, and typically moves a centre by 0.1 eV, or by 0.3 for an early metal's d and 0.7 for a metal's p."}, "notes": ["Our DFT code projects the states on free atoms' orbitals, made orthogonal by Löwdin's method, and our own script averages over energy, so counts and shares are approximate.", "A shell's centre is the mean energy of the middle 80% of its filled states, over all its element's atoms, and its marks are the means around their 10% and 90% points. Its count includes its share of the bonds, so a formally empty shell has one too.", "Energies are from the valence-band top, and states are counted down to −12 eV, or −17 for Y 4d, Sb 5s, Sb 5p and Se 4p. A shell may have gaps between its marks, so its centre is a mean and needn't be a level. Weight in a distant band can pull a mark far out, and the centre too.", "The shares of the highest filled and the lowest empty state are means over any states that are degenerate with them. Those within 0.3 eV can differ, since a flatter band nearby can outweigh that state.", "The rest of the states lies in shells that aren't named, such as most elements' outer s, or in no orbital, as between the atoms. Most metals' empty p shells aren't projected on, so their neighbours' counts and shares take in part of that weight.", "The d shell of Y is wide enough to take in part of the neighbours' states, so its weight in the filled states can be too high.", "These states are calculated without spin–orbit coupling, which would split Sb 5p and Se 4p.", "The remaining notes are on the crystal's structure and ground state.", "r²SCAN puts Cu's and Ag's filled d levels too high, so such a compound's gap is typically 0.6 to 1.1 eV too narrow, and can close."], "structure": {"cell": {"a": 6.921, "b": 4.123, "c": 7.187, "beta": 110.49}, "sites": [["Ag", "1a", 0, 0, 0], ["Ag", "1f", 0, 0.5, 0.5], ["Y", "1e", 0.5, 0.5, 0], ["Sb", "1g", 0.5, 0, 0.5], ["Se", "2m", 0.2535, 0, 0.7499], ["Se", "2n", 0.2481, 0.5, 0.2471]], "relaxed_in": "r²SCAN", "starting_structure": "a calculated one from the Alexandria database"}, "values": {"filled_shells": {"Ag 4d": {"electrons_per_atom": 9.9, "centre_eV": -3.9, "lower_mark_eV": -4.8, "upper_mark_eV": -2.4}, "Y 4d": {"electrons_per_atom": 1.8, "centre_eV": null, "lower_mark_eV": null, "upper_mark_eV": -1.4}, "Sb 5s": {"electrons_per_atom": 1.9, "centre_eV": -8.85, "lower_mark_eV": -12.9, "upper_mark_eV": -1.7}, "Sb 5p": {"electrons_per_atom": 2.4, "centre_eV": null, "lower_mark_eV": null, "upper_mark_eV": -2.0}, "Se 4p": {"electrons_per_atom": 4.7, "centre_eV": -3.27, "lower_mark_eV": -5.3, "upper_mark_eV": -1.3}}, "shares_within_0.3_eV_of_the_valence_band_top_percent": {"Se 4p": 66, "Sb 5s": 13, "Ag 4d": 12, "Y 4d": 4, "Sb 5p": 2, "the rest": 3}, "shares_within_0.3_eV_of_the_conduction_band_bottom_percent": {"Sb 5p": 53, "Se 4p": 8, "Y 4d": 1, "Ag 4d": 1, "the rest": 36}, "shares_of_the_highest_filled_state_percent": {"Se 4p": 72, "Sb 5s": 14, "Ag 4d": 12, "the rest": 3}, "shares_of_the_lowest_empty_state_percent": {"Sb 5p": 59, "Se 4p": 3, "Ag 4d": 1, "the rest": 37}}, "ground_state": {"method": "r²SCAN", "program": "our DFT code", "energy_above_hull_meV_per_atom": 39, "magnetic_order": "none"}, "notes_on_the_results": {"notes": ["Part of Y 4d lies far down, among the s bands, which pull its lower mark down to −12.5 eV, and can pull its centre too, which comes out at −4.15 eV, so neither is given as a value.", "Part of Sb 5p lies far down, among the s bands, which pull its lower mark down to −11.3 eV, and can pull its centre too, which comes out at −4.79 eV, so neither is given as a value."]}, "run_times": {"this_property": ["Our DFT code, r²SCAN single point with density of states (8 atoms, 175 k-points, 1,134-point k-mesh for the density of states): 24 s on 16 vCPUs (AMD EPYC)."]}}